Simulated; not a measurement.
{"formula": "MnFe3Te4", "space_group": "Cm", "property": "electronic permittivity and Born charges", "method": {"name": "HSE06 perturbation theory, with the ions held, on the structure from r²SCAN, in its magnetic order", "program": "dft", "known_error": "In our tests of HSE06 on 15 magnetic insulators, beside four in which it gave no value or didn't finish, the electronic permittivity was typically 6% from the measured one, and no crystal's mean error was much over 10%, except in two compounds of Eu, whose values were 20 and 51% too high."}, "notes": ["The indices and the reflectance, at normal incidence, hold well below the gap and above the vibrations, and the polarisability is by Clausius and Mossotti's relation. A single permittivity is a mean over directions, and the single index and the reflectance follow from the mean electronic permittivity. The principal indices are listed lowest first, and the birefringence is their spread.", "Tensors have x along a and y in the plane of a and b, and a Born tensor is that of the atom at its site's listed position, with a row for each direction of the field. An element's sites are numbered in the structure's order.", "The structure's stability wasn't tested in HSE06.", "The values leave out spin–orbit coupling.", "The remaining notes are on the crystal's structure and ground state.", "r²SCAN's large moments can open a gap in a chalcogenide or pnictide of Fe, Co or Ni that is really a metal, as FeSe is, though a real gap may also be over twice as wide.", "r²SCAN can choose the wrong magnetic order, or give one to a crystal that really has none."], "caution": "Some of these results are doubtful; see the notes after them.", "values": {"electronic_permittivity": 8.15, "refractive_index": 2.85, "principal_refractive_indices": [2.765, 2.885, 2.91], "birefringence": 0.145, "reflectance_below_the_gap": 0.231, "electronic_polarisability_Å3_per_formula_unit": 36.4, "electronic_permittivity_tensor": [[8.47, 0, 0], [0, 8.32, 0], [0, 0, 7.65]], "born_charges_e": [{"site": "Mn", "mean": 1.07, "tensor": [[1.13, 0, 0.05], [0, 1.13, 0], [-0.02, 0, 0.96]]}, {"site": "Fe1", "mean": 1.62, "tensor": [[1.33, 0, -0.03], [0, 1.27, 0], [0.1, 0, 2.25]]}, {"site": "Fe2", "mean": 1.53, "tensor": [[1.64, 0.51, -0.03], [0.57, 1.79, 0.03], [0.01, 0.02, 1.15]]}, {"site": "Te1", "mean": -1.47, "tensor": [[-1.06, 0, 0.45], [0, -2.0, 0], [0.3, 0, -1.34]]}, {"site": "Te2", "mean": -1.51, "tensor": [[-1.51, 0, 0.03], [0, -1.43, 0], [-0.2, 0, -1.59]]}, {"site": "Te3", "mean": -1.38, "tensor": [[-1.59, -0.06, -0.22], [-0.24, -1.27, -0.27], [-0.1, -0.25, -1.28]]}]}, "structure": {"cell": {"a": 8.335, "b": 8.451, "c": 6.155, "beta": 91.94}, "sites": [["Mn", "2a", 0, 0, 0], ["Fe", "2a", 0.0187, 0, 0.5086], ["Fe", "4b", 0.2696, 0.2561, 0.0052], ["Te", "2a", 0.2694, 0, 0.2554], ["Te", "2a", 0.7511, 0, 0.2734], ["Te", "4b", 0.0135, 0.2598, 0.742]], "relaxed_in": "r²SCAN", "starting_structure": "a guess, made by putting other elements into a known structure and scaling its cell"}, "ground_state": {"method": "r²SCAN", "program": "dft", "energy_above_hull_meV_per_atom": 107, "magnetic_order": "antiferromagnetic", "kind_of_order_is_decided_in_this_method": false}, "notes_on_the_results": {"notes": ["Where the gap without exact exchange is narrow or closed, as it is here, HSE06's electronic permittivity can be far off.", "The remaining notes are on the crystal's structure and ground state.", "The crystal's relaxation began in space group P-43m with 8 atoms in the primitive cell, and didn't keep that symmetry.", "The magnetic order is undecided, since the states that were compared may fill their orbitals differently."]}, "run_times": {"this_property": ["HSE06 single point (16 atoms, 24 k-points, spin-polarised): 2.4 min on 16 vCPUs (AMD EPYC).", "HSE06 DFPT permittivity and Born charges with their ground state (16 atoms, 24 k-points, further k-points of its own for the field's response, spin-polarised): 13 min on 32 vCPUs (AMD EPYC).", "Together these used 7.7 vCPU-hours."]}}